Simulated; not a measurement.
{"formula": "VNiZn2", "space_group": "P4mm", "property": "orbital make-up of the electronic states", "method": {"name": "r²SCAN, with Löwdin's projections of the states", "program": "our DFT code", "known_error": "In our tests on 61 crystals, our DFT code and VASP agreed within 0.05 eV on a centre and 1 point on a share nine times in ten, but another choice of orbitals often changes a share by 10 to 60% of itself, and typically moves a centre by 0.1 eV, or by 0.3 for an early metal's d and 0.7 for a metal's p."}, "notes": ["Our DFT code projects the states on free atoms' orbitals, made orthogonal by Löwdin's method, and our own script averages over energy, so counts and shares are approximate.", "A shell's centre is the mean energy of the middle 80% of its filled states, over all its element's atoms, and its marks are the means around their 10% and 90% points. Its count includes its share of the bonds, so a formally empty shell has one too.", "In our tests against measurement (in arXiv:1505.05245 and arXiv:2007.11150), r²SCAN put the d states of Zn and Cd 1.6 to 3.2 eV too high.", "Energies are from the Fermi level, and states are counted down to −12 eV, or −17 for V 3d and Zn 3d. A shell may have gaps between its marks, so its centre is a mean and needn't be a level. Weight in a distant band can pull a mark far out, and the centre too.", "Densities of states are of both spins, and are converged to about 5%, except beside narrow peaks and in dips. Those at the Fermi level are averaged over about 0.1 eV, so beside a steep edge they take in its tail.", "The rest of the states lies in shells that aren't named, such as most elements' outer s, or in no orbital, as between the atoms. Most metals' empty p shells aren't projected on, so their neighbours' counts and shares take in part of that weight."], "caution": "The crystal's structure or ground state is in some doubt; see the notes after the results.", "values": {"filled_shells": {"V 3d": {"electrons_per_atom": 4.1, "centre_eV": -1.68, "lower_mark_eV": -3.7, "upper_mark_eV": -0.3}, "Ni 3d": {"electrons_per_atom": 8.9, "centre_eV": -2.13, "lower_mark_eV": -3.5, "upper_mark_eV": -0.9}, "Zn 3d": {"electrons_per_atom": 10.0, "centre_eV": -7.7, "lower_mark_eV": -8.4, "upper_mark_eV": -7.1}}, "states_at_the_fermi_level_per_eV_per_atom": 0.39, "mean_states_per_eV_per_atom_in_ranges_from_the_fermi_level": {"−1.5 to 0 eV": 0.91, "−0.3 to 0 eV": 0.5, "0 to 0.3 eV": 0.5, "0 to 1.5 eV": 0.45}, "shares_at_the_fermi_level_percent": {"V 3d": 58, "Ni 3d": 22, "Zn 3d": 1, "the rest": 19}, "states_at_the_fermi_level_per_eV_per_atom_of_its_element": {"V 3d": 0.9, "Ni 3d": 0.33, "Zn 3d": 0.007}}, "structure": {"cell": {"a": 2.638, "c": 7.336}, "sites": [["V", "1a", 0, 0, 0], ["Ni", "1b", 0.5, 0.5, 0.2352], ["Zn", "1a", 0, 0, 0.4627], ["Zn", "1b", 0.5, 0.5, 0.7314]], "relaxed_in": "r²SCAN", "starting_structure": "a calculated one from the Alexandria database"}, "ground_state": {"method": "r²SCAN", "program": "our DFT code", "energy_above_hull_meV_per_atom": 51, "magnetic_order": "antiferromagnetic"}, "notes_on_the_results": {"notes": ["Within 1.5 eV of the Fermi level the density of states, per eV and atom and averaged over about 0.1 eV, is highest (1.62) at the lower end of that range. Within 1.5 eV of the Fermi level it is lowest (0.30) at +1.10 eV.", "The remaining notes are on the crystal's structure and ground state.", "Only some starts reach its moments, and DFT often gives such a metal moments that the real one lacks, so this one's may not be real."]}, "run_times": {"this_property": ["Our DFT code, r²SCAN single point with density of states (8 atoms, 10×10×10 k-mesh, 18×18×18 k-mesh for the density of states, spin-polarised): 49 s on 16 vCPUs (AMD EPYC)."]}}